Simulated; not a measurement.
{"material": "AlN with Lu on 16.7% of the cation sites, as a (0001) film at +2% biaxial strain", "series": ["AlN with 8 X on cation sites, in a cell of 48 formula units, as a film at +2% strain: the element X changes", "AlN with n Lu on cation sites, in a cell of 48 formula units, as a film at +2% strain: the number n changes", "AlN with 8 Lu on cation sites, in a cell of 48 formula units, as a film: the strain changes"], "method": "Plane-wave PAW DFT in our DFT code, with static nuclei, in a neutral periodic cell of 48 formula units, Al40Lu8N48. Structures were searched with the learned potential PET-MAD, which also proposed the steps, and relaxed on r²SCAN+rVV10's forces at the k-point (¼, ¼, ¼). Values in r²SCAN, PBEsol and LDA are each relaxed again in that functional, on its own lattice, and HSE06's are single points on the r²SCAN+rVV10 structures. Energies, gaps and charges are taken on four k-points that include Γ, after a search for lower electronic states, which also tries spin in the main method, and in the others if the gap is narrow. A gap is between the last filled and the first empty level there, a defect's included. The smooth cutoff is centred at 570 eV, or 510 eV in HSE06. The film is a bulk cell with no surfaces, whose plane is held at this strain from the same composition's stress-free wurtzite phase (positive is tensile). Its height is free. The cations are in one fixed quasi-random arrangement. VASP 6.6.1 repeated the r²SCAN+rVV10 points at (¼, ¼, ¼) and 600 eV. Coordinations are Hoppe's effective ones, with their weighted bond lengths. The dopants' and vacancies' sites aren't searched again in the reversed state, so it can differ in energy. Uniform reversal is a climbing elastic band on which the columns of atoms along c are held in step. The atoms are otherwise free. A barrier is its top over the starting state. That top wasn't tested for a second unstable direction, so a lower way may lie beside it. The polarisation is half the charge that a reversal moves along c, by Berry phases. Those phases, and the images' and the reversed state's energies, are at (¼, ¼, ¼). The steepest slope is the field along c at which the band's own path would run downhill throughout. Nothing is relaxed in a field, so it only estimates the intrinsic coercive field. Real films switch by nuclei and moving walls, at lower fields. The free path holds no atoms, and its barrier depends on the cell's size. It was searched with PET-MAD, on which its way between the saddles rests. The other methods have only the saddle that is highest in the main one.", "known_errors": ["The checks against measurements give mean differences, for r²SCAN+rVV10 unless another method is named. Our marks were set beforehand. A value's is in brackets, and changes between compositions or stresses have to be within 50% of their size, with 80% going the right way.", "The polarisation, against the remanent one of AlScN, AlBN, AlYN, AlGdN, GaScN and ZnMgO films: 7% off on 15 values (mark 10%); the changes are 37% off; 6 of 6 go the right way. This met our marks.", "The steepest slope of a uniform reversal's energy against its polarisation, in stress-free cells, against alloy films' coercive fields: 4.0 times as large on 9 values (mark 50%). This missed our marks. In clamped AlScN it's 6 times. Films switch by nuclei and moving walls.", "That slope's relative changes, against those of coercive fields: the changes are 39% off; 12 of 14 go the right way. This met our marks.", "Barriers have no measured values. Other dopants weren't checked, nor the effects of vacancies.", "VASP's r²SCAN+rVV10 differs by 1% on 6 barriers (of 228 meV per formula unit on average).", "In undoped crystals, on 24 barriers (of 409 meV per formula unit on average), the differences from the RPA are 3% for r²SCAN+rVV10, 4% for r²SCAN, 8% for PBEsol, 4% for LDA and 2% for HSE06.", "The free path is searched twice, the second time harder, and the lower sound one is kept. ", "Our DFT code warns that the Berry phases' mesh is coarse, but 2×2×4 k-points changed 7 polarisations by 0.2% at most.", "Another quasi-random arrangement of the dopants changed 12 uniform barriers by 4% on average, and 19 meV per formula unit at most."], "starting_state": {"r²SCAN+rVV10": {"a_A": 3.271, "c_A": 4.959, "c_over_a": 1.516, "mean_u": 0.3945, "least_and_most_buckling_of_a_column_A": [0.2, 0.61], "volume_per_cation_site_A3": 22.98, "by_element": {"Al": {"coordination": 4.0, "bond_A": 1.92, "bader_charge_e": 2.49}, "Lu": {"coordination": 4.1, "bond_A": 2.174, "bader_charge_e": 1.95}, "N": {"coordination": 3.8, "bond_A": 1.939, "bader_charge_e": -2.4}}, "mean_stress_in_the_plane_GPa": 7.0}, "gap_eV": {"r²SCAN+rVV10": 3.84, "HSE06": 4.57}}, "uniform_reversal": {"by the layered hexagonal structure": {"motion": "Each buckled layer flattens, and buckles the other way.", "barrier_meV_per_formula_unit": {"r²SCAN+rVV10": 250.1, "r²SCAN": 257.9, "PBEsol": 212.2, "LDA": 212.2, "HSE06": 258.6, "r²SCAN+rVV10 in VASP": 254.4}, "polarisation_uC_per_cm2": {"r²SCAN+rVV10": 111.0, "r²SCAN": 111.2, "PBEsol": 109.4, "LDA": 110.7}, "steepest_slope_as_a_field_there_and_back_MV_per_cm": {"r²SCAN+rVV10": [24.8, 24.7], "r²SCAN": [25.2, 25.3], "PBEsol": [21.4, 21.5], "LDA": [22.0, 22.0]}, "reversed_state's_energy_meV_per_formula_unit": {"r²SCAN+rVV10": 1.8, "r²SCAN": 1.8, "PBEsol": 1.6, "LDA": 1.7}, "r²SCAN+rVV10": {"anions'_mean_travel_against_the_cations_A": 1.046, "effective_charge_of_an_anion_over_that_travel_e": -3.04, "images": {"charge_switched_uC_per_cm2": [0.0, 7.7, 18.0, 31.9, 50.8, 78.2, 111.4, 144.0, 170.8, 189.9, 203.8, 214.4, 222.1], "energy_meV_per_formula_unit": [0.0, 12.4, 46.5, 95.4, 155.1, 220.0, 249.9, 220.8, 157.9, 98.0, 48.9, 14.3, 1.8], "largest_force_left_eV_per_A": 0.03}}, "top": {"r²SCAN+rVV10": {"a_A": 3.271, "c_A": 4.457, "c_over_a": 1.362, "mean_u": 0.5003, "least_and_most_buckling_of_a_column_A": [-0.01, 0.0], "volume_per_cation_site_A3": 20.65, "by_element": {"Al": {"coordination": 3.8, "bond_A": 1.887, "bader_charge_e": 2.52}, "Lu": {"coordination": 4.7, "bond_A": 2.136, "bader_charge_e": 1.91}, "N": {"coordination": 3.7, "bond_A": 1.91, "bader_charge_e": -2.41}}, "mean_stress_in_the_plane_GPa": -16.1}, "gap_eV": {"r²SCAN+rVV10": 2.59, "HSE06": 3.37}}}}, "lowest_free_path_found": {"search": "PET-MAD relaxed 10 paths, towards 1 reversed state. The one that was kept, by its r²SCAN+rVV10 top, began as the route by the layered hexagonal structure, taken by single columns. It has 19 high summits in PET-MAD, of which r²SCAN+rVV10 refined 1.", "barrier_meV_per_formula_unit": {"r²SCAN+rVV10": 67.0, "r²SCAN": 64.6, "PBEsol": 64.4, "LDA": 66.9, "HSE06": 63.8, "r²SCAN+rVV10 in VASP": 67.0}, "r²SCAN+rVV10": {"barrier_eV_per_cell": 3.22, "barrier_over_the_lowest_uniform_one": 0.27, "columns_at_the_top": {"under a fifth of the way": 14, "on their way": 1, "over four fifths of the way": 9}}, "top": {"r²SCAN+rVV10": {"a_A": 3.271, "c_A": 4.99, "c_over_a": 1.525, "mean_u": 0.4761, "least_and_most_buckling_of_a_column_A": [-0.61, 0.61], "volume_per_cation_site_A3": 23.12, "by_element": {"Al": {"coordination": 3.9, "bond_A": 1.912, "bader_charge_e": 2.49}, "Lu": {"coordination": 4.1, "bond_A": 2.178, "bader_charge_e": 1.95}, "N": {"coordination": 3.7, "bond_A": 1.931, "bader_charge_e": -2.4}}, "mean_stress_in_the_plane_GPa": 5.1}, "gap_eV": {"r²SCAN+rVV10": 3.46, "HSE06": 4.18}}}, "changes": {"from": "AlN with Lu on 16.7% of the cation sites, as a (0001) film at 0% biaxial strain", "the barrier to uniform reversal by the layered hexagonal structure, in meV per formula unit": {"r²SCAN+rVV10": -131.3, "r²SCAN": -128.8, "PBEsol": -128.0, "LDA": -133.6, "HSE06": -128.8, "methods_agree_on_the_sign": "yes"}, "the barrier on the lowest free path found, in meV per formula unit": {"r²SCAN+rVV10": -10.0, "r²SCAN": -8.4, "PBEsol": -10.8, "LDA": -12.0, "HSE06": -8.2, "methods_agree_on_the_sign": "yes"}, "the polarisation that reverses by the layered hexagonal structure, in μC/cm²": {"r²SCAN+rVV10": -10.9, "r²SCAN": -10.6, "PBEsol": -11.5, "LDA": -12.0, "methods_agree_on_the_sign": "yes"}}, "r²SCAN+rVV10_structure_at_the_top_by_the_layered_hexagonal_structure": {"cell_A": [[9.814, 0.0, 0.0], [0.0, 11.332, 0.0], [0.0, 0.0, 8.914]], "fractional_positions": {"Al": "0.0004 0.0025 0.9715; 0.1607 0.2464 0.9711; 0.9981 0.1631 0.2226; 0.1631 0.4088 0.2130; 0.9942 0.0016 0.4759; 0.1568 0.2478 0.4753; 0.9960 0.1662 0.7246; 0.1571 0.4075 0.7319; 0.0045 0.5027 0.9639; 0.1590 0.7567 0.9718; 0.0046 0.6724 0.2204; 0.1612 0.9245 0.2146; 0.9983 0.5029 0.4841; 0.1568 0.7552 0.4749; 0.9970 0.6676 0.7271; 0.1580 0.9230 0.7320; 0.3282 0.0018 0.9723; 0.5002 0.2460 0.9802; 0.3277 0.1711 0.2141; 0.5016 0.4031 0.2188; 0.5042 0.2439 0.4672; 0.3282 0.1655 0.7330; 0.3307 0.4906 0.9734; 0.4995 0.7523 0.9669; 0.4978 0.9272 0.2237; 0.5049 0.7547 0.4809; 0.5028 0.9224 0.7234; 0.8346 0.2529 0.9666; 0.6691 0.1633 0.2318; 0.6737 0.9983 0.4752; 0.8343 0.2494 0.4810; 0.6705 0.1628 0.7157; 0.8394 0.4188 0.7250; 0.6699 0.5011 0.9693; 0.8401 0.7487 0.9674; 0.8409 0.9188 0.2302; 0.6731 0.5006 0.4784; 0.8385 0.7512 0.4811; 0.6749 0.6724 0.7248; 0.8385 0.9158 0.7180", "Lu": "0.3289 0.0041 0.4744; 0.5097 0.4056 0.7276; 0.3267 0.6648 0.2198; 0.3288 0.4873 0.4698; 0.3288 0.6706 0.7254; 0.6713 0.0000 0.9736; 0.8426 0.4152 0.2237; 0.6689 0.6723 0.2236", "N": "0.9995 0.0042 0.2224; 0.1586 0.2460 0.2153; 0.9970 0.1639 0.4792; 0.1407 0.4046 0.4754; 0.9960 0.0043 0.7253; 0.1618 0.2440 0.7314; 0.9945 0.1665 0.9684; 0.1624 0.4113 0.9700; 0.0242 0.5143 0.2203; 0.1521 0.7659 0.2137; 0.0008 0.6650 0.4808; 0.1459 0.9131 0.4741; 0.0025 0.5017 0.7280; 0.1464 0.7634 0.7332; 0.0002 0.6652 0.9671; 0.1642 0.9228 0.9729; 0.3295 0.0059 0.2163; 0.5008 0.2391 0.2217; 0.3289 0.1899 0.4708; 0.5236 0.4047 0.4683; 0.3282 0.9999 0.7308; 0.4999 0.2228 0.7250; 0.3305 0.1686 0.9763; 0.5018 0.4127 0.9774; 0.3333 0.4730 0.2154; 0.4954 0.7710 0.2221; 0.3299 0.6818 0.4749; 0.5155 0.9150 0.4794; 0.3184 0.4851 0.7288; 0.5174 0.7600 0.7260; 0.3311 0.6627 0.9729; 0.4831 0.9134 0.9680; 0.6699 0.9987 0.2314; 0.8342 0.2334 0.2296; 0.6697 0.1635 0.4742; 0.8359 0.4180 0.4830; 0.6742 0.9993 0.7175; 0.8319 0.2523 0.7180; 0.6699 0.1835 0.9737; 0.8395 0.4179 0.9657; 0.6527 0.4911 0.2161; 0.8527 0.7595 0.2304; 0.6690 0.6662 0.4821; 0.8355 0.9162 0.4756; 0.6863 0.5110 0.7316; 0.8370 0.7529 0.7182; 0.6698 0.6707 0.9663; 0.8533 0.9068 0.9730"}}, "run_times": ["one route's r²SCAN+rVV10 relaxations and elastic bands in our DFT code, with starts and steps from PET-MAD (96 atoms): 448 s on 8 vCPUs (AMD EPYC).", "a search for paths with PET-MAD, and its r²SCAN+rVV10 saddles in our DFT code, 2 runs (96 atoms): 2,429 to 4,526 s each on 16 vCPUs (AMD EPYC, Intel Xeon).", "r²SCAN+rVV10 single points in our DFT code, with a search for lower electronic states and Bader charges (96 atoms): 335 s on 8 vCPUs (Intel Xeon).", "the phases, bands and saddle relaxed again in r²SCAN, in our DFT code, with steps from PET-MAD (96 atoms): 905 s on 8 vCPUs (Intel Xeon).", "r²SCAN single points in our DFT code, with a search for lower electronic states (96 atoms): 77 s on 8 vCPUs (Intel Xeon).", "the phases, bands and saddle relaxed again in PBEsol, in our DFT code, with steps from PET-MAD (96 atoms): 376 s on 8 vCPUs (Intel Xeon).", "PBEsol single points in our DFT code, with a search for lower electronic states (96 atoms): 54 s on 8 vCPUs (Intel Xeon).", "the phases, bands and saddle relaxed again in LDA, in our DFT code, with steps from PET-MAD (96 atoms): 427 s on 8 vCPUs (Intel Xeon).", "LDA single points in our DFT code, with a search for lower electronic states (96 atoms): 84 s on 8 vCPUs (AMD EPYC).", "HSE06 single points in our DFT code, with a search for lower electronic states (96 atoms): 26 s on one H100.", "r²SCAN+rVV10 single points in our DFT code, with a search for lower electronic states and Berry phases (96 atoms): 426 s on 8 vCPUs (Intel Xeon).", "r²SCAN single points in our DFT code, with a search for lower electronic states and Berry phases (96 atoms): 159 s on 8 vCPUs (Intel Xeon).", "PBEsol single points in our DFT code, with a search for lower electronic states and Berry phases (96 atoms): 119 s on 8 vCPUs (Intel Xeon).", "LDA single points in our DFT code, with a search for lower electronic states and Berry phases (96 atoms): 109 s on 8 vCPUs (Intel Xeon)."]}